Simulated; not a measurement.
{"material": "KTa₀.₇₅Nb₀.₂₅O₃/PbZr₀.₅Ti₀.₅O₃ on NdScO₃(001)", "family": "junctions of perovskite oxides", "design": {"substrate": "NdScO3", "face": "001", "first": "KTa0.75Nb0.25O3", "second": "PbZr0.5Ti0.5O3"}, "junction": "KTa₀.₇₅Nb₀.₂₅O₃/PbZr₀.₅Ti₀.₅O₃ on NdScO₃(001)", "structure": "perovskite", "substrate": "NdScO₃", "face": "(001)", "method": {"program": "dft", "version": "0.2.0 for most permittivities and relaxations of superlattices", "settings": "PAW at 520 eV. Each layer is relaxed in r²SCAN as a strained bulk crystal. Its band edges are those of a dielectric-dependent hybrid, which is PBE0 with its share of exact exchange set once to the inverse of the layer's electronic permittivity in r²SCAN. r²SCAN adds the shifts from a finer k-mesh and from spin–orbit coupling. The potentials at the atoms of an r²SCAN superlattice line up the two layers, whose middles are held while the interfaces relax, and the barriers are the mean of its two interfaces'."}, "check_against_measurements": {"summary": "The barrier for holes was compared with five measured junctions (Schafranek et al., 2011; Treske et al., 2015; Baniecki et al., 2017; Kim et al., 2019; Hoffmann et al., 2026), which are too few for a verdict. Two of the five are photoemission values that their authors think 0.3 and 0.4 eV too small, and two more junctions were left out since laboratories disagree. Its mean error was 0.58 eV in a value, more than the measured values' mean size of 0.34 eV, and 0.43 eV in a change between two junctions, which beats predicting no change (0.73 eV) only through one of the five. Two barriers calculated as 1.1 eV were measured as 0.16 and 0.30 eV, and one calculated as −0.54 eV as 0.15 eV. HSE06, which hadn't been chosen beforehand, did better on the same five, with 0.37 eV in a value and 0.16 eV in a change. The barrier for electrons did worse than predicting no change, with a mean error of 1.2 eV on six junctions, whose values were derived from valence offsets and gaps, or from tunnelling fits that their authors call underestimates (Kim et al., 2017 and 2019; Cho et al., 2021). Alloys and the gaps are unchecked.", "properties": {"barrier for holes": {"bar": "missed, with too few cases, an error in a change of 0.43 eV, against a bar of 0.35 and 0.73 for predicting no change, and an error in a value of 0.58 eV, against a bar of 0.17", "least_change_taken_as_resolved": "0.75 eV"}}, "failed": {"barrier for electrons": "an error in a change of 0.83 eV, against a bar of 0.13 and 0.27 for predicting no change"}}, "warnings": "An alloy is one small ordered cell, the interfaces are undoped, and the atoms don't vibrate. Whether a layer could be grown, or would relax its strain, separate or take another structure, is untested. Each bulk layer keeps a centre of inversion, so a ferroelectric is calculated unpolarised. The superlattice's free planes can polarise. In five junctions with a titanate, barring their moves in the plane changed the r²SCAN line-up by up to 0.05 eV. Relaxed in the DFT code's r²SCAN, eleven alloys' lattice constants lay from 0.1% below to 0.8% above the interpolated ones, so an alloy's strains can be out by that much. Two B cations in equal amounts are in rock-salt order, whose gap may be far from a random alloy's. The layers share an AO plane at one interface and a BO₂ plane at the other, and the barriers are the mean of the two. Those planes leave no charge even where the cations' valences differ, so any electron gas is left out.", "definitions": "The barrier for electrons is the second layer's conduction edge less the first's, and that for holes is the first's valence edge less the second's. Of the four methods, the last is the result, and the only one that the check against measurements speaks of. The substrate only sets the lattice in the plane. Strain is positive under tension, against a lattice that in an alloy is interpolated linearly between calculated ones.", "barriers_from_the_first_layer_into_the_second_eV": {"r²SCAN": {"electrons": 0.611, "holes": -0.452}, "HSE06": {"electrons": 0.814, "holes": -0.725}, "dielectric-dependent hybrid": {"electrons": 0.603, "holes": -0.866}, "that hybrid with spin–orbit coupling": {"electrons": 0.611, "holes": -0.858}}, "calculated_alignment": "staggered (type II)", "layers": [{"material": "KTa₀.₇₅Nb₀.₂₅O₃", "is_an_ordered_model_of_an_alloy": true, "strains_along_the_cell_vectors_in_the_plane_percent": [0.67, 0.67], "principal_strains_in_the_plane_percent": [0.67, 0.67], "strain_along_the_growth_percent": -0.24, "mean_bonds_A": {"Ta–O": 2.003, "Nb–O": 2.005}, "mean_B_O_B_angles_degrees": {"in the plane": 180.0, "across the plane": 180.0}, "electronic_permittivity_r2scan": 5.13, "share_of_exact_exchange": 0.195, "orbitals_of_the_edges_r2scan": {"valence": {"O 2p": 1.0}, "conduction": {"Ta 5d": 0.436, "Nb 4d": 0.558}}, "gap_eV": {"r²SCAN": 2.25, "HSE06": 3.169, "dielectric-dependent hybrid": 3.442, "that hybrid with spin–orbit coupling": 3.395}, "structure_before_relaxing_A": {"symbols": ["O", "O", "O", "O", "O", "O", "O", "O", "O", "O", "O", "O", "Ta", "Ta", "Ta", "Nb", "K", "K", "K", "K"], "cell": [[5.683, 0.0, 0.0], [0.0, 5.683, 0.0], [0.0, 0.0, 7.95093]], "positions": [[1.278675, 1.562825, -0.198779], [4.120175, 1.278675, 0.198779], [1.562825, 4.404325, -0.198779], [4.404325, 4.120175, 0.198779], [0.284142, 0.0, 1.987732], [2.557358, 2.8415, 1.987732], [1.278675, 1.562825, 4.174244], [4.120175, 1.278675, 3.776686], [1.562825, 4.404325, 4.174244], [4.404325, 4.120175, 3.776686], [-0.284142, 0.0, 5.963197], [3.125642, 2.8415, 5.963197], [0.0, 0.0, 0.0], [2.8415, 2.8415, 0.0], [0.0, 0.0, 3.975465], [2.8415, 2.8415, 3.975465], [2.8415, 0.0, 1.987732], [0.0, 2.8415, 1.987732], [2.8415, 0.0, 5.963197], [0.0, 2.8415, 5.963197]]}, "structure_after_relaxing_A": {"symbols": ["O", "O", "O", "O", "O", "O", "O", "O", "O", "O", "O", "O", "Ta", "Ta", "Ta", "Nb", "K", "K", "K", "K"], "cell": [[5.683, 0.0, 0.0], [0.0, 5.683, 0.0], [-8e-06, 0.000145, 7.964158]], "positions": [[1.420882, 1.420989, 7.964129], [4.262161, 1.420894, 4.4e-05], [1.420831, 4.262251, 7.964115], [4.26211, 4.262156, 2.9e-05], [4.6e-05, 4.1e-05, 1.990591], [2.841433, 2.841523, 1.990379], [1.419058, 1.419096, 3.982139], [4.263968, 1.419139, 3.982044], [1.419024, 4.264006, 3.982115], [4.263934, 4.264049, 3.982019], [5.682946, 0.000104, 5.973568], [2.84156, 2.841622, 5.97378], [0.0, -0.0, -0.0], [2.8415, 2.8415, -0.0], [-4e-06, 7.3e-05, 3.982079], [2.841496, 2.841573, 3.982079], [2.841512, 2.9e-05, 1.995056], [-1.6e-05, 2.841508, 1.995057], [2.84148, 0.000116, 5.969102], [9e-06, 2.841638, 5.969102]]}}, {"material": "PbZr₀.₅Ti₀.₅O₃", "is_an_ordered_model_of_an_alloy": true, "strains_along_the_cell_vectors_in_the_plane_percent": [-0.39, -0.39], "principal_strains_in_the_plane_percent": [-0.39, -0.39], "strain_along_the_growth_percent": 0.64, "mean_bonds_A": {"Zr–O": 2.097, "Ti–O": 1.973}, "mean_B_O_B_angles_degrees": {"in the plane": 163.2, "across the plane": 167.1}, "electronic_permittivity_r2scan": 6.69, "share_of_exact_exchange": 0.149, "orbitals_of_the_edges_r2scan": {"valence": {"O 2p": 0.759, "Pb 6s": 0.233}, "conduction": {"O 2p": 0.012, "Zr 4d": 0.221, "Ti 3d": 0.739, "Pb 6p": 0.026}}, "gap_eV": {"r²SCAN": 2.409, "HSE06": 3.258, "dielectric-dependent hybrid": 3.179, "that hybrid with spin–orbit coupling": 3.148}, "structure_before_relaxing_A": {"symbols": ["O", "O", "O", "O", "O", "O", "O", "O", "O", "O", "O", "O", "Zr", "Ti", "Ti", "Zr", "Pb", "Pb", "Pb", "Pb"], "cell": [[5.683, 0.0, 0.0], [0.0, 5.683, 0.0], [0.0, 0.0, 8.086725]], "positions": [[1.278675, 1.562825, -0.20217], [4.120175, 1.278675, 0.20217], [1.562825, 4.404325, -0.20217], [4.404325, 4.120175, 0.20217], [0.284147, 0.0, 2.021681], [2.557353, 2.8415, 2.021681], [1.562825, 1.278675, 4.245533], [4.404325, 1.562825, 3.841192], [1.278675, 4.120175, 4.245533], [4.120175, 4.404325, 3.841192], [-0.284147, 0.0, 6.065044], [3.125647, 2.8415, 6.065044], [0.0, 0.0, 0.0], [2.8415, 2.8415, 0.0], [0.0, 0.0, 4.043363], [2.8415, 2.8415, 4.043363], [2.8415, 0.0, 2.021681], [0.0, 2.8415, 2.021681], [2.8415, 0.0, 6.065044], [0.0, 2.8415, 6.065044]]}, "structure_after_relaxing_A": {"symbols": ["O", "O", "O", "O", "O", "O", "O", "O", "O", "O", "O", "O", "Zr", "Ti", "Ti", "Zr", "Pb", "Pb", "Pb", "Pb"], "cell": [[5.683, 0.0, 0.0], [0.0, 5.683, 0.0], [0.000903, -0.067537, 8.119714]], "positions": [[1.273275, 1.591349, 8.090181], [4.035624, 1.284684, 0.187045], [1.648279, 4.330779, 7.932669], [4.410628, 4.024115, 0.029533], [0.172247, -0.16928, 2.090218], [2.669705, 2.977012, 1.969639], [1.569579, 1.148846, 4.08939], [4.489327, 1.523048, 3.872812], [1.194576, 4.092415, 4.246902], [4.114324, 4.466617, 4.030324], [5.511656, 0.101744, 6.029496], [3.014198, 2.638451, 6.150075], [-0.0, -0.0, 0.0], [2.8415, 2.8415, -0.0], [0.000451, -0.033768, 4.059857], [2.841951, 2.807732, 4.059857], [2.811669, -0.059852, 2.053699], [0.030283, 2.867584, 2.006158], [2.872234, -0.007684, 6.066015], [-0.02938, 2.747879, 6.113556]]}}], "superlattice": {"thicknesses_A": {"KTa₀.₇₅Nb₀.₂₅O₃": 21.9, "PbZr₀.₅Ti₀.₅O₃": 26.4}, "atoms_held": [1, 3, 6, 8, 11, 14, 17, 20, 23, 26, 29, 31, 34, 36, 39, 42, 45, 48, 51, 53, 56, 59, 63, 66, 70, 73, 76, 79, 82, 85, 89, 92, 95, 98, 102, 105, 108, 111, 115, 118], "structure_before_relaxing_A": {"symbols": ["O", "O", "O", "O", "O", "O", "O", "O", "O", "O", "O", "O", "O", "O", "O", "O", "O", "O", "O", "O", "O", "O", "O", "O", "O", "O", "O", "O", "O", "O", "O", "O", "O", "Ta", "Ta", "Ta", "Ta", "Ta", "Ta", "Ta", "Ta", "Nb", "Nb", "Nb", "K", "K", "K", "K", "K", "K", "K", "K", "K", "K", "K", "O", "O", "O", "O", "O", "O", "O", "O", "O", "O", "O", "O", "O", "O", "O", "O", "O", "O", "O", "O", "O", "O", "O", "O", "O", "O", "O", "O", "O", "O", "O", "O", "O", "O", "O", "O", "O", "O", "O", "Zr", "Zr", "Zr", "Ti", "Ti", "Ti", "Ti", "Ti", "Ti", "Ti", "Zr", "Zr", "Zr", "Pb", "Pb", "Pb", "Pb", "Pb", "Pb", "Pb", "Pb", "Pb", "Pb", "Pb", "Pb", "Pb"], "cell": [[5.683, 0.0, 0.0], [0.0, 5.683, 0.0], [0.002913, -0.219096, 48.290505]], "positions": [[1.423803, 1.201747, 48.290476], [1.420882, 1.420989, 7.964129], [1.420874, 1.421134, 15.928287], [4.262153, 1.421039, 7.964202], [4.262145, 1.421184, 15.92836], [1.423752, 4.043009, 48.290462], [1.420831, 4.262251, 7.964115], [1.420823, 4.262396, 15.928273], [4.262102, 4.262301, 7.964187], [4.262094, 4.262446, 15.928345], [5.683046, 4.1e-05, 1.990591], [5.683038, 0.000186, 9.954749], [5.68303, 0.000331, 17.918907], [2.841433, 2.841523, 1.990379], [2.841425, 2.841668, 9.954537], [2.841417, 2.841813, 17.918695], [1.419058, 1.419096, 3.982139], [1.41905, 1.419241, 11.946297], [1.419042, 1.419386, 19.910455], [4.263968, 1.419139, 3.982044], [4.26396, 1.419284, 11.946202], [4.263952, 1.419429, 19.91036], [1.419024, 4.264006, 3.982115], [1.419016, 4.264151, 11.946273], [1.419008, 4.264296, 19.910431], [4.263934, 4.264049, 3.982019], [4.263926, 4.264194, 11.946177], [4.263918, 4.264339, 19.910335], [5.682946, 0.000104, 5.973568], [5.682938, 0.000249, 13.937726], [2.84156, 2.841622, 5.97378], [2.841552, 2.841767, 13.937938], [2.841544, 2.841912, 21.902096], [-0.0, -0.0, -0.0], [5.682992, 0.000145, 7.964158], [5.682984, 0.00029, 15.928316], [2.841492, 2.841645, 7.964158], [2.841484, 2.84179, 15.928316], [5.682996, 7.3e-05, 3.982079], [5.682988, 0.000218, 11.946237], [5.68298, 0.000363, 19.910395], [2.841496, 2.841573, 3.982079], [2.841488, 2.841718, 11.946237], [2.84148, 2.841863, 19.910395], [2.841512, 2.9e-05, 1.995056], [2.841504, 0.000174, 9.959214], [2.841496, 0.000319, 17.923372], [5.682984, 2.841508, 1.995057], [5.682976, 2.841653, 9.959215], [5.682968, 2.841798, 17.923373], [2.84148, 0.000116, 5.969102], [2.841472, 0.000261, 13.93326], [5.683009, 2.841638, 5.969102], [5.683001, 2.841783, 13.93326], [5.682993, 2.841928, 21.897418], [1.272576, 1.6424, 23.90183], [1.273479, 1.574863, 32.021544], [1.274382, 1.507326, 40.141258], [4.035828, 1.268198, 24.118408], [4.036731, 1.200661, 32.238122], [4.037634, 1.133124, 40.357836], [4.035624, 1.284684, 0.187045], [1.64758, 4.38183, 23.744318], [1.648483, 4.314293, 31.864032], [1.649386, 4.246756, 39.983746], [4.410832, 4.007629, 23.960896], [4.411735, 3.940092, 32.08061], [4.412638, 3.872555, 40.200324], [4.410628, 4.024115, 0.029533], [0.172451, 5.497234, 26.021581], [0.173354, 5.429697, 34.141295], [0.174257, 5.36216, 42.261009], [2.669909, 2.960526, 25.901002], [2.670812, 2.892989, 34.020716], [2.671715, 2.825452, 42.14043], [1.569783, 1.13236, 28.020753], [1.570686, 1.064823, 36.140467], [1.571589, 0.997286, 44.260181], [4.489531, 1.506562, 27.804175], [4.490434, 1.439025, 35.923889], [4.491337, 1.371488, 44.043603], [1.19478, 4.075929, 28.178265], [1.195683, 4.008392, 36.297979], [1.196586, 3.940855, 44.417693], [4.114528, 4.450131, 27.961687], [4.115431, 4.382594, 36.081401], [4.116334, 4.315057, 44.201115], [5.510957, 0.152795, 21.841145], [5.51186, 0.085258, 29.960859], [5.512763, 0.017721, 38.080573], [5.513666, -0.049816, 46.200287], [3.014402, 2.621965, 30.081438], [3.015305, 2.554428, 38.201152], [3.016208, 2.486891, 46.320866], [5.683204, -0.016486, 23.931363], [5.684107, -0.084023, 32.051077], [5.68501, -0.15156, 40.170791], [2.841704, 2.825014, 23.931363], [2.842607, 2.757477, 32.051077], [2.84351, 2.68994, 40.170791], [2.8415, 2.8415, 0.0], [5.683655, -0.050254, 27.99122], [5.684558, -0.117791, 36.110934], [5.685461, -0.185328, 44.230648], [2.842155, 2.791246, 27.99122], [2.843058, 2.723709, 36.110934], [2.843961, 2.656172, 44.230648], [2.811873, -0.076338, 25.985062], [2.812776, -0.143875, 34.104776], [2.813679, 5.471588, 42.22449], [0.030487, 2.851098, 25.937521], [0.03139, 2.783561, 34.057235], [0.032293, 2.716024, 42.176949], [2.871535, 0.043367, 21.877664], [2.872438, -0.02417, 29.997378], [2.873341, -0.091707, 38.117092], [2.874244, -0.159244, 46.236806], [5.653824, 2.731393, 30.044919], [5.654727, 2.663856, 38.164633], [5.65563, 2.596319, 46.284347]]}, "structure_after_relaxing_A": {"symbols": ["O", "O", "O", "O", "O", "O", "O", "O", "O", "O", "O", "O", "O", "O", "O", "O", "O", "O", "O", "O", "O", "O", "O", "O", "O", "O", "O", "O", "O", "O", "O", "O", "O", "Ta", "Ta", "Ta", "Ta", "Ta", "Ta", "Ta", "Ta", "Nb", "Nb", "Nb", "K", "K", "K", "K", "K", "K", "K", "K", "K", "K", "K", "O", "O", "O", "O", "O", "O", "O", "O", "O", "O", "O", "O", "O", "O", "O", "O", "O", "O", "O", "O", "O", "O", "O", "O", "O", "O", "O", "O", "O", "O", "O", "O", "O", "O", "O", "O", "O", "O", "O", "Zr", "Zr", "Zr", "Ti", "Ti", "Ti", "Ti", "Ti", "Ti", "Ti", "Zr", "Zr", "Zr", "Pb", "Pb", "Pb", "Pb", "Pb", "Pb", "Pb", "Pb", "Pb", "Pb", "Pb", "Pb", "Pb"], "cell": [[5.683, 0.0, 0.0], [0.0, 5.683, 0.0], [0.002913, -0.219096, 48.290505]], "positions": [[1.345007, 1.246932, 48.264941], [1.420882, 1.420989, 7.964129], [1.39888, 1.412576, 15.927084], [4.262153, 1.421039, 7.964202], [4.244143, 1.421259, 15.929318], [1.363413, 4.08216, 48.231451], [1.420831, 4.262251, 7.964115], [1.39882, 4.265175, 15.92167], [4.262102, 4.262301, 7.964187], [4.243875, 4.257557, 15.925099], [5.657369, 0.00225, 1.982266], [5.683038, 0.000186, 9.954749], [5.66036, -0.013856, 17.912378], [2.838222, 2.868315, 1.981808], [2.841425, 2.841668, 9.954537], [2.811325, 2.844396, 17.910104], [1.409996, 1.404994, 3.968299], [1.41905, 1.419241, 11.946297], [1.392596, 1.405657, 19.912631], [4.269938, 1.409441, 3.977345], [4.26396, 1.419284, 11.946202], [4.22661, 1.409787, 19.872758], [1.420032, 4.25839, 3.973874], [1.419016, 4.264151, 11.946273], [1.390656, 4.263599, 19.938637], [4.25952, 4.255635, 3.979505], [4.263926, 4.264194, 11.946177], [4.222108, 4.262494, 19.905856], [5.681804, -0.00244, 5.970187], [5.682938, 0.000249, 13.937726], [2.837452, 2.842776, 5.971496], [2.841552, 2.841767, 13.937938], [2.873443, 2.785693, 21.8847], [0.095351, 0.030355, 0.03161], [5.682992, 0.000145, 7.964158], [5.756761, -0.002657, 15.914074], [2.841492, 2.841645, 7.964158], [2.916123, 2.840103, 15.941099], [5.685134, 0.123008, 3.996497], [5.682988, 0.000218, 11.946237], [5.799726, -0.002584, 19.878895], [2.846444, 2.974209, 3.955586], [2.841488, 2.841718, 11.946237], [2.954693, 2.833731, 19.938817], [2.859242, 0.064994, 1.976349], [2.841504, 0.000174, 9.959214], [2.884947, -0.004656, 17.904145], [5.713266, 2.889562, 1.982257], [5.682976, 2.841653, 9.959215], [5.727802, 2.838372, 17.909549], [2.841074, 0.037558, 5.973779], [2.841472, 0.000261, 13.93326], [5.683975, 2.874324, 5.974462], [5.683001, 2.841783, 13.93326], [5.746933, 2.84562, 21.941429], [1.414185, 1.517459, 23.962321], [1.273479, 1.574863, 32.021544], [1.2241, 1.507734, 40.136807], [4.122818, 1.372365, 23.986095], [4.036731, 1.200661, 32.238122], [3.98779, 1.101385, 40.294686], [4.193792, 1.457466, -0.029519], [1.487265, 4.234116, 23.861993], [1.648483, 4.314293, 31.864032], [1.586194, 4.1929, 40.026117], [4.18745, 4.224785, 23.910975], [4.411735, 3.940092, 32.08061], [4.340919, 3.901043, 40.208551], [4.20165, 4.301317, -0.056246], [-0.060262, 5.490277, 26.025817], [0.173354, 5.429697, 34.141295], [-0.056319, 5.572734, 42.281665], [2.717671, 2.928178, 25.905126], [2.670812, 2.892989, 34.020716], [2.660597, 2.668121, 42.165037], [1.516636, 1.164453, 28.000573], [1.570686, 1.064823, 36.140467], [1.174534, 1.378784, 44.268185], [4.452924, 1.485804, 27.839836], [4.490434, 1.439025, 35.923889], [4.101001, 1.06744, 44.227619], [1.153692, 4.054888, 28.095781], [1.195683, 4.008392, 36.297979], [1.409261, 4.23333, 44.326753], [4.070907, 4.471653, 28.032582], [4.115431, 4.382594, 36.081401], [4.343132, 4.101494, 44.262051], [5.515442, 0.023628, 21.843697], [5.519866, 0.062309, 29.963639], [5.512763, 0.017721, 38.080573], [5.554321, -0.109965, 46.293264], [2.925591, 2.624465, 30.083717], [3.015305, 2.554428, 38.201152], [2.715183, 2.60096, 46.356013], [5.790224, 0.006203, 23.935928], [5.684107, -0.084023, 32.051077], [5.730574, -0.176682, 40.166128], [2.894944, 2.843723, 23.929596], [2.842607, 2.757477, 32.051077], [2.892605, 2.684246, 40.17616], [2.991688, 2.885598, 0.054128], [5.750625, -0.034147, 28.001707], [5.684558, -0.117791, 36.110934], [5.764616, -0.180991, 44.264048], [2.915186, 2.804442, 27.991899], [2.843058, 2.723709, 36.110934], [2.913683, 2.701036, 44.270788], [3.111621, -0.042424, 25.968244], [2.812776, -0.143875, 34.104776], [3.108091, 5.569635, 42.260813], [0.235788, 2.907819, 25.929301], [0.03139, 2.783561, 34.057235], [0.233186, 2.562777, 42.218254], [3.049807, 0.006659, 22.078143], [2.953379, -0.004005, 29.999189], [2.873341, -0.091707, 38.117092], [3.101679, -0.111234, 46.298537], [5.776626, 2.75779, 30.048949], [5.654727, 2.663856, 38.164633], [5.956881, 2.624695, 46.339534]]}}, "run_times": ["r²SCAN relaxation of a strained layer in the DFT code, 4 runs (20 atoms): 26 to 160 s each on 16 vCPUs (AMD EPYC, Intel Xeon).", "r²SCAN bands and permittivity of a strained layer in the DFT code (20 atoms): 474 s on 16 vCPUs (Intel Xeon).", "r²SCAN, HSE06, dielectric-dependent hybrid and spin–orbit levels of a strained layer in the DFT code, 2 runs (20 atoms): 117 to 243 s each on 16 vCPUs (AMD EPYC, Intel Xeon).", "r²SCAN bands and permittivity of a strained layer in the DFT code (20 atoms): 144 s on 16 vCPUs (Intel Xeon).", "r²SCAN relaxation of the superlattice (120 atoms): 674 s on 16 vCPUs (Intel Xeon)."]}